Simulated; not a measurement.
{"formula": "Pb2NbO2(SeO3)2Cl", "space_group": "P2_1", "property": "band gap under pressure", "method": {"name": "r²SCAN, from cells of slightly less and more volume with the shape and atoms relaxed, at 0 K", "program": "dft", "known_error": "In our tests of r²SCAN on nine mostly stiff crystals without moments, the gap's dE/d ln V was on average 1.0 eV from the measured one and its dE/dP 7 meV per GPa, though a soft crystal's error per GPa can be many times that."}, "notes": ["The slopes leave out spin–orbit coupling, which can change them.", "The remaining notes are on the crystal's structure and ground state.", "The gap in r²SCAN is typically 20 to 30% too narrow, by our tests."], "caution": "Some of these results are doubtful; see the notes after them.", "structure": {"cell": {"a": 8.656, "b": 5.429, "c": 10.803, "beta": 112.31}, "sites": [["Pb", "2a", 0.1837, 0, 0.202], ["Pb", "2a", 0.3122, 0.4523, 0.5213], ["Nb", "2a", 0.342, 0.4465, 0.9302], ["Se", "2a", 0.1142, 0.9479, 0.7932], ["Se", "2a", 0.483, 0.4443, 0.2715], ["Cl", "2a", 0.1421, 0.9306, 0.4523], ["O", "2a", 0.0918, 0.3998, 0.2654], ["O", "2a", 0.1262, 0.2184, 0.8807], ["O", "2a", 0.1759, 0.7344, 0.923], ["O", "2a", 0.3185, 0.3815, 0.1267], ["O", "2a", 0.3289, 0.505, 0.7648], ["O", "2a", 0.421, 0.6967, 0.3339], ["O", "2a", 0.4383, 0.2198, 0.3672], ["O", "2a", 0.4695, 0.1415, 0.9637]], "relaxed_in": "r²SCAN", "starting_structure": "a measured one from the Crystallography Open Database"}, "values": {"gap_slope_with_pressure_meV_per_GPa": -25.2, "gap_slope_with_log_volume_eV": 0.84, "least_direct_gap_slope_with_log_volume_eV": 0.91, "hydrostatic_bulk_modulus_GPa": 33.2}, "ground_state": {"method": "r²SCAN", "program": "dft", "energy_above_hull_meV_per_atom": 0, "band_gap_eV": 2.77, "band_gap_with_spin_orbit_eV": 2.76, "magnetic_order": "none"}, "notes_on_the_results": {"notes": ["With 2% less and more volume (steps of 0.02 in ln V), and the shape and atoms relaxed, the pressure changes by +0.73 and −0.60 GPa, which is a bulk modulus of 33.2 GPa. Each 1% of volume changes a by 0.71%, b by 0.15% and c by 0.28%, and the angles too.", "The r²SCAN gap changes by −18 meV when squeezed and by +15 meV when stretched, so dE/d ln V is 0.84 eV and dE/dP is −25.2 meV per GPa.", "The least direct gap changes by −20 meV when squeezed and by +16 meV when stretched, so its dE/d ln V is 0.91 eV and its dE/dP is −27.4 meV per GPa.", "A slope of under 1 eV in the volume is within the method's error, so even its sign is unsure."]}, "run_times": {"this_property": ["r²SCAN relaxation in a fixed cell, 7 runs (28 atoms, 96 k-points): from 58 s (2 steps) to 4.7 min (9 steps) on 16 vCPUs (Intel Xeon), summing to 19 min.", "r²SCAN single point with band energies, 3 runs (28 atoms, 24 k-points, bands at 56 k-points): 42 to 45 s each on 16 vCPUs (Intel Xeon), summing to 2.2 min.", "Together these used 5.7 vCPU-hours."]}}